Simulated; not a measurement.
{"formula": "CaFe2P2", "space_group": "I4/mmm", "property": "magnetic moments under pressure", "method": {"name": "r²SCAN, from cells of slightly less and more volume with the shape and atoms relaxed, at 0 K", "program": "dft", "known_error": "In our tests of r²SCAN on three strongly magnetic metals, the net moment's fall with pressure was within 12% of the measured one in two of them, but three times too small in YFe₂, and in 29 crystals whose d ln m/d ln V was 1 or more, another meta-GGA found no magnetic order in half, and typically differed by a factor of two in the rest."}, "notes": ["The remaining notes are on the crystal's structure and ground state.", "In square sheets of Fe in tetrahedra, r²SCAN gives moments that are too large, and often a gap. Real crystals with such sheets are mostly metals, with smaller moments or, as in FeSe and LiFeAs, no magnetic order.", "r²SCAN can give a metal moments that are too large, or that the real one lacks, and can choose the wrong order."], "caution": "The crystal's structure or ground state is in some doubt; see the notes after the results.", "structure": {"cell": {"a": 3.791, "c": 11.154}, "sites": [["Ca", "2a", 0, 0, 0], ["Fe", "4d", 0, 0.5, 0.25], ["P", "4e", 0, 0, 0.3602]], "relaxed_in": "r²SCAN", "starting_structure": "a measured one from the Crystallography Open Database"}, "values": {"log_moment_slope_with_log_volume": 1.45, "hydrostatic_bulk_modulus_GPa": 50.7}, "ground_state": {"method": "r²SCAN", "program": "dft", "energy_above_hull_meV_per_atom": 0, "magnetic_order": "antiferromagnetic"}, "notes_on_the_results": {"notes": ["With 2% less and more volume (steps of 0.02 in ln V), and the shape and atoms relaxed, in the same magnetic order, the pressure changes by +1.03 and −0.99 GPa, which is a bulk modulus of 50.7 GPa. Each 1% of volume changes a by 0.10% and c by 0.81%.", "The integral of the spin density's size, which is 1.04 μB per atom, changes by −2.87% when squeezed and by +2.94% when stretched, so d ln m/d ln V is 1.45.", "The remaining notes are on the crystal's structure and ground state.", "Its volume ends 8% larger and its cell's c ends 12% longer than in the measured structure from which it began, which is beyond the usual error.", "In its magnetic order, a distortion strains the crystal by up to 1.3%, which is averaged out in the structure that is given."]}, "run_times": {"this_property": ["r²SCAN relaxation in a fixed cell, 8 runs (10 atoms, 640 k-points, spin-polarised): from 27 s to 83 s (both of those: 3 steps) on 16 vCPUs, summing to 6.0 min."]}}